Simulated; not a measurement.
{"formula": "Tl2PoCl6", "space_group": "P2_1/c", "property": "relaxed structure and formation energy", "method": {"name": "r²SCAN+rVV10", "program": "our DFT code", "known_error": "On compounds with a large volume per atom in our tests, it missed measured formation enthalpies by 0.06 eV per atom and volumes by 1.7% on average."}, "notes": ["A learned potential took the relaxation's first steps, and DFT finished it. No distortion of lower symmetry was looked for, except any that an order of spins or orbitals brings, so the crystal may be unstable against one.", "The values with spin–orbit coupling rest on a further run, with no atom moved. All the others leave it out. In our tests on six compounds, our DFT code and VASP differed by 0.01 eV per atom on average in the coupling's effect on the formation energy.", "The hull is built from a list of measured and predicted phases of these elements, in the same method. Most of those were relaxed by a learned potential and then loosely by DFT, which in a few left the potential's cell as it was.", "Without spin–orbit coupling, which lowers free atoms of Tl, Pb, Bi and Po, the cohesive energy is too high.", "The density takes Po's mass number as 209.", "A label such as Cl1 counts that element's sites, in the structure's order.", "Nearly all the compounds of Po from which the hull is built are copies of like elements' compounds, so a missing competing phase is likelier than usual.", "Polonium has no stable isotope, so this crystal is radioactive.", "Without spin–orbit coupling, the gap in r²SCAN+rVV10 of a compound of Pb, Bi or Po can be far wider than the real one, as it is in PbTe and Bi₂Te₃.", "With spin–orbit coupling a gap in r²SCAN+rVV10 is usually too narrow, so it needn't be nearer the real one than the gap without."], "values": {"formation_energy_eV_per_atom": -1.118, "energy_above_hull_meV_per_atom": 0, "cohesive_energy_eV_per_atom": 2.79, "band_gap_eV": 3.49, "gap_is_direct": false, "least_direct_gap_eV": 3.6, "density_g_per_cm3": 5.27, "volume_Å3_per_atom": 29.05, "magnetic_order": "none", "formation_energy_with_spin_orbit_eV_per_atom": -1.013, "band_gap_with_spin_orbit_eV": 2.42, "least_direct_gap_with_spin_orbit_eV": 2.44, "dimensions_of_bonding": 3, "is_polar": false, "nearest_neighbours_Å": {"Po–Cl": 2.6, "Tl–Cl": 3.25}, "neighbours": {"Tl": "10 Cl at 3.25 to 3.97 Å [2 more Cl at 4.24 to 4.32 Å]", "Po": "6 Cl (2 at 2.60 and 4 at 2.61 Å) [PoCl₆ octahedron]", "Cl1": "1 Po at 2.61 Å and 4 Tl (2 at 3.28 to 3.29 and 2 at 3.86 to 3.97 Å)", "Cl2": "1 Po at 2.60 Å and 3 Tl (1 at 3.28, 1 at 3.46 and 1 at 3.50 Å)", "Cl3": "1 Po at 2.61 Å and 3 Tl (1 at 3.25, 1 at 3.44 and 1 at 3.47 Å)"}, "lowest_mixture_of_other_formulas": [{"formula": "Tl3PoCl7", "space_group": "Cm", "share_of_atoms": 0.815, "formation_energy_eV_per_atom": -1.08, "structure_is_by_analogy": true}, {"formula": "PoCl4", "space_group": "C2/c", "share_of_atoms": 0.185, "formation_energy_eV_per_atom": -0.914, "structure_is_by_analogy": true}], "energy_above_that_mixture_meV_per_atom": -69}, "structure": {"cell": {"a": 7.103, "b": 7.198, "c": 12.396, "beta": 124.4}, "sites": [["Tl", "4e", 0.2643, 0.0457, 0.7518], ["Po", "2a", 0, 0, 0], ["Cl", "4e", 0.1989, 0.0015, 0.2524], ["Cl", "4e", 0.2374, 0.7083, 0.0237], ["Cl", "4e", 0.3206, 0.2146, 0.0283]], "relaxed_in": "r²SCAN+rVV10", "before_relaxation": {"source": "a guess, made by putting other elements into another crystal's structure, with its cell estimated from like compounds, by learned potentials and a fit to DFT's volumes", "space_group": "P2_1/c", "cell": {"a": 7.123, "b": 7.752, "c": 12.336, "beta": 124.16}, "sites": [["Tl", "4e", 0.2728, 0.074, 0.748], ["Po", "2a", 0, 0, 0], ["Cl", "4e", 0.1871, 0.0109, 0.2539], ["Cl", "4e", 0.2281, 0.7162, 0.0319], ["Cl", "4e", 0.3347, 0.1908, 0.0333]]}}, "notes_on_the_results": {"notes": ["Through its 10 Cl, Tl shares faces with 2 Tl and 2 Po, edges with 4 Tl and 2 Po, and corners with 8 Tl. Through its 6 Cl, Po shares faces with 4 Tl, and edges with 4 Tl.", "The formation energy is relative to hcp Tl, simple cubic Po and Cl₂ molecules.", "Another structure of this formula, one built by analogy with a form of Tl₂TeBr₆, in space group P4/mnc, lies 2 meV per atom above the crystal, which counts as a tie, and has nearly the same volume.", "No moments survive from a start with parallel spins.", "The band gap is indirect, from a point near k = (0.12, 0.12, −0.29) to the zone-boundary point k = (0.5, 0, 0). The least direct gap lies at the zone-boundary point k = (0.5, 0, 0). Here k is in the reciprocal axes of the conventional cell."]}, "run_times": {"relaxation_and_ground_state": ["The learned potential PET-MAD, first guess at the structure, which DFT may not use (18 atoms): 11 s on 4 vCPUs (Intel Xeon).", "Our DFT code, r²SCAN+rVV10 single point (18 atoms, 24 k-points, spin-polarised): 36 s on 16 vCPUs (Intel Xeon).", "Our DFT code, r²SCAN+rVV10 single point (18 atoms, 12 k-points): 34 s on 4 vCPUs (Intel Xeon).", "Our DFT code, r²SCAN+rVV10 relaxation, 2 runs (18 atoms): 47 s (72 k-points, 2 steps) and 2.3 min (24 k-points, 16 steps) on 16 vCPUs (Intel Xeon).", "Our DFT code, r²SCAN+rVV10 single point with band energies, 3 runs (18 atoms, 24 k-points): from 15 s (bands at 15 k-points) to 28 s (bands at 61 k-points) on 16 vCPUs (Intel Xeon), summing to 65 s.", "Our DFT code, r²SCAN+rVV10+SOC single point with band energies, 2 runs (18 atoms, 12 k-points): 91 s (bands at 14 k-points) and 39 min (with a search for the band edges over many further k-points) on 16 vCPUs.", "Together these used 12 vCPU-hours."]}}